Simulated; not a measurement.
{"formula": "Hf8MnPd3", "space_group": "P4/mmm", "property": "orbital make-up of the electronic states", "method": {"name": "r²SCAN, with Löwdin's projections of the states", "program": "our DFT code", "known_error": "In our tests on 61 crystals, our DFT code and VASP agreed within 0.05 eV on a centre and 1 point on a share nine times in ten, but another choice of orbitals often changes a share by 10 to 60% of itself, and typically moves a centre by 0.1 eV, or by 0.3 for an early metal's d and 0.7 for a metal's p."}, "notes": ["Our DFT code projects the states on free atoms' orbitals, made orthogonal by Löwdin's method, and our own script averages over energy, so counts and shares are approximate.", "A shell's centre is the mean energy of the middle 80% of its filled states, over all its element's atoms, and its marks are the means around their 10% and 90% points. Its count includes its share of the bonds, so a formally empty shell has one too.", "Energies are from the Fermi level, and states are counted down to −12 eV, or −17 for Hf 5d. A shell may have gaps between its marks, so its centre is a mean and needn't be a level. Weight in a distant band can pull a mark far out, and the centre too.", "Densities of states are of both spins, and are converged to about 5%, except beside narrow peaks and in dips. Those at the Fermi level are averaged over about 0.1 eV, so beside a steep edge they take in its tail.", "The rest of the states lies in shells that aren't named, such as most elements' outer s, or in no orbital, as between the atoms. Most metals' empty p shells aren't projected on, so their neighbours' counts and shares take in part of that weight.", "These states are calculated without spin–orbit coupling, which would split Hf 5d.", "The remaining notes are on the crystal's structure and ground state.", "r²SCAN can give a metal moments that are too large, or that the real one lacks, and can choose the wrong order."], "caution": "The crystal's structure or ground state is in some doubt; see the notes after the results.", "structure": {"cell": {"a": 3.244, "c": 22.167}, "sites": [["Hf", "2g", 0, 0, 0.1751], ["Hf", "2g", 0, 0, 0.331], ["Hf", "2h", 0.5, 0.5, 0.0835], ["Hf", "2h", 0.5, 0.5, 0.4218], ["Mn", "1a", 0, 0, 0], ["Pd", "1b", 0, 0, 0.5], ["Pd", "2h", 0.5, 0.5, 0.2526]], "relaxed_in": "r²SCAN", "starting_structure": "a calculated one, made by putting other elements into a structure from the Materials Project or the Crystallography Open Database and relaxing it with the learned potential PET-OMat"}, "values": {"filled_shells": {"Hf 5d": {"electrons_per_atom": 3.0, "centre_eV": -1.81, "lower_mark_eV": -4.4, "upper_mark_eV": -0.4}, "Mn 3d": {"electrons_per_atom": 5.5, "centre_eV": -2.91, "lower_mark_eV": -3.8, "upper_mark_eV": -1.0}, "Pd 4d": {"electrons_per_atom": 9.2, "centre_eV": -3.94, "lower_mark_eV": -4.9, "upper_mark_eV": -2.3}}, "states_at_the_fermi_level_per_eV_per_atom": 0.69, "mean_states_per_eV_per_atom_in_ranges_from_the_fermi_level": {"−1.5 to 0 eV": 0.98, "−0.3 to 0 eV": 0.74, "0 to 0.3 eV": 0.78, "0 to 1.5 eV": 0.79}, "shares_at_the_fermi_level_percent": {"Hf 5d": 64, "Mn 3d": 10, "Pd 4d": 9, "the rest": 18}, "states_at_the_fermi_level_per_eV_per_atom_of_its_element": {"Hf 5d": 0.66, "Mn 3d": 0.8, "Pd 4d": 0.24}}, "ground_state": {"method": "r²SCAN", "program": "our DFT code", "energy_above_hull_meV_per_atom": 30, "magnetic_order": "antiferromagnetic", "kind_of_order_is_decided_in_this_method": false}, "notes_on_the_results": {"notes": ["Within 1.5 eV of the Fermi level the density of states, per eV and atom and averaged over about 0.1 eV, is highest (1.77) at −0.90 eV. It stays above half of that from −1.18 to −0.63 eV. Within 1.5 eV of the Fermi level it is lowest (0.50) at +0.60 eV.", "The remaining notes are on the crystal's structure and ground state.", "The magnetic order is undecided, since the lowest states are too close to rank with confidence."]}, "run_times": {"this_property": ["Our DFT code, r²SCAN single point with density of states (24 atoms, 363 k-points, 1,200-point k-mesh for the density of states, spin-polarised): 7.0 min on 16 vCPUs (Intel Xeon)."]}}